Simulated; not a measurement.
{"formula": "MnB4", "space_group": "Pnnm", "property": "dilute substitutional solute", "of": {"solute": "La", "on_the_site_of": "Mn"}, "method": {"name": "r²SCAN supercell, relaxed in a fixed cell and corrected for its strain", "program": "dft", "known_error": "In pure non-magnetic metals, plain r²SCAN missed 22 measured heats of solution by 0.13 eV on average and up to 0.5, 32 changes of volume by 0.6 Å³ and up to 3.8, with transition metals' the worst, and 18 bindings with a vacancy by 0.07 eV and up to 0.2, and all three heats at saturation were 0.3 to 0.7 eV too high; no compound was checked; no magnet was checked in this functional."}, "notes": ["One atom of La took the place of one of Mn in an antiferromagnetic supercell of 80 atoms that repeats every 9.2 Å, and the atoms were relaxed in the fixed cell.", "The remaining notes are on the crystal's structure and ground state.", "r²SCAN can give a metal moments that are too large, or that the real one lacks, and can choose the wrong order."], "structure": {"cell": {"a": 4.594, "b": 5.336, "c": 2.938}, "sites": [["Mn", "2a", 0, 0, 0], ["B", "4g", 0.1666, 0.3691, 0], ["B", "4g", 0.2345, 0.6835, 0]], "relaxed_in": "r²SCAN", "starting_structure": "a calculated one from the Materials Project"}, "values": {"replaces": "Mn", "heat_of_solution_from_its_element_eV": 9.61, "chemical_potential_of_the_replaced_atom_for_that_heat_from_its_element_eV": -1.18, "heat_of_solution_at_saturation_eV": 13.85, "change_of_volume_Å3_per_solute_atom": 18.5}, "ground_state": {"method": "r²SCAN", "program": "dft", "energy_above_hull_meV_per_atom": 0, "magnetic_order": "antiferromagnetic"}, "notes_on_the_results": {"notes": ["Its heat of solution on Mn is 9.61 eV, counted from double hcp La (space group P6_3/mmc). That is for the growth of the host that favours the solute most, with a chemical potential, counted from the element at 0 K, of −1.18 eV for Mn, in equilibrium with elemental B. At saturation the heat on Mn is 13.85 eV, with chemical potentials, counted from the elements at 0 K, of −3.91 eV for La and −0.86 eV for Mn, in equilibrium with solid LaB₆ from the Materials Project and solid MnB from the Materials Project. The higher the heat at saturation, the less dissolves there. The other elements' sites weren't calculated, and may be cheaper.", "Relaxing moves the nearest atoms: 12 B by between 0.05 Å inwards and 1.41 Å outwards. The La ends 1.03 Å off the site, and as nearest neighbours has 11 B at 2.27 to 2.68 Å and 1 Mn at 2.69 Å. By the cell's stress and the host's bulk modulus, each atom of La would swell the crystal by 18.5 Å³, or 257% of a mean atom's volume. For the fixed cell's strain, 0.35 eV has been taken off its energy there. For a large misfit, larger cells changed the heats by up to 0.2 eV in our three tests, and may change them by more. The La itself has next to no moment. The cell has a net moment of 1.16 μB.", "No site between the atoms was calculated. The cell was relaxed again after the La had been pushed 0.3 Å off its place, so that no symmetry could hold it. That lowered the cell's energy by 3.05 eV for the lone La on Mn, and the results above are for that form. A lower form may still have been missed. Zero-point motion and the entropy of vibrations are left out."]}, "run_times": {"this_property": ["Choice of a supercell: 3 s on 16 vCPUs (AMD EPYC).", "r²SCAN single point, 5 runs (spin-polarised): from 17 s (10 atoms, 2,048 k-points) to 6.5 min (80 atoms, 256 k-points) on 16 vCPUs (AMD EPYC), summing to 9.7 min.", "r²SCAN relaxation in a fixed cell, 4 runs (80 atoms, 3×3×3 k-mesh, spin-polarised): from 34 s (5 steps) to 92 s (13 steps) on 16 vCPUs (AMD EPYC), summing to 4.6 min.", "Together these used 3.8 vCPU-hours.", "Its runs, timed or not, include those on the perfect crystal, but not any shared ones behind its elements' energies and its competing phases."]}}